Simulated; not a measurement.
{"formula": "KPbCrF6", "space_group": "P-31c", "property": "band gap", "method": {"name": "HSE06, without phonons or spin–orbit coupling, but for the values that name the coupling", "program": "dft", "known_error": "In our tests on 44 magnetic insulators of 3d metals, HSE06 missed the measured gap, mostly an edge of absorption, by 0.7 eV on average, and was usually too wide."}, "notes": ["The least direct gap is taken within one spin.", "HSE06's band edges were sought on its k-mesh, at points where the ground state's bands lie at or near their edges, and where its own levels pointed to a narrower gap. So a place that symmetry doesn't fix is usually taken from those bands, and is only rough.", "Excitations within a partly filled d shell can absorb light far below this gap.", "That is with the moments along c, and is only an estimate, since a magnet's band edges may be other states in the two methods.", "Coordinates of k are in the reciprocal axes of the conventional cell.", "The remaining notes are on the crystal's structure and ground state.", "r²SCAN+U can choose the wrong magnetic order, or give one to a crystal that really has none."], "caution": "The crystal's structure or ground state is in some doubt; see the notes after the results.", "structure": {"cell": {"a": 6.012, "c": 9.196}, "sites": [["K", "2c", "1/3", "2/3", 0.25], ["Pb", "2b", 0, 0, 0], ["Cr", "2d", "2/3", "1/3", 0.25], ["F", "12i", 0.0804, 0.3942, 0.6311]], "relaxed_in": "r²SCAN+U (U = 1 eV on Cr)", "starting_structure": "a calculated one from the Alexandria database"}, "values": {"band_gap_eV": 5.08, "gap_type": "between opposite spins", "valence_top_at": "near k = (0.66, −0.33, 0.32)", "conduction_bottom_at": "Γ", "least_direct_gap_eV": 5.21, "least_direct_gap_at": "M", "band_gap_with_spin_orbit_eV": 4.77, "sizes_of_the_largest_moments_within_atomic_spheres_μB": {"Cr": 2.44}}, "ground_state": {"method": "r²SCAN+U", "program": "dft", "energy_above_hull_meV_per_atom": 57, "band_gap_eV": 3.59, "band_gap_with_spin_orbit_eV": 3.28, "magnetic_order": "ferromagnetic", "kind_of_order_is_decided_in_this_method": false}, "notes_on_the_results": {"notes": ["The valence top is in the majority spin, and the conduction bottom in the other.", "The gap with spin–orbit coupling is HSE06's, less the 0.31 eV that the coupling takes from the gap in r²SCAN+U on this structure.", "The remaining notes are on the crystal's structure and ground state.", "The magnetic order is undecided, since the lowest states are too close to rank with confidence.", "The gap depends on the order: in r²SCAN+U and on the same k-points, another state, with opposed spins and no net moment, has a gap that is 0.31 eV wider."]}, "run_times": {"this_property": ["HSE06 single point with band energies (18 atoms, 18 k-points, bands at 3 k-points, spin-polarised): 47 s on 16 vCPUs (Intel Xeon)."]}}